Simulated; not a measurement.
{"formula": "BaAsTeO6", "space_group": "P312", "property": "magnetic ground state among collinear orders", "method": {"name": "r²SCAN", "program": "dft", "known_error": "On oxides and halides that come out as metals without a U in our tests, it told rightly whether a magnet has a net moment or is an antiferromagnet in 25 of 44, and gave moments to 32 of 38 that have no magnetic order. Its competing phases and elements may have used any of our builds. Put on one zero, their energies agreed within 0.13 meV per atom in nine of ten, but about one magnetic run in fifty ended in another state."}, "notes": ["The moments are spins alone, and a site's is that within a sphere whose radius is about 0.4 of its atom's shortest bond.", "The values with spin–orbit coupling rest on a further run, with no atom moved and the spins started along c. All the others leave it out.", "The polarisation is averaged over about 0.1 eV.", "Without a U, r²SCAN can turn an insulating oxide or halide with moments into a metal.", "r²SCAN can give a metal moments that are too large, or that the real one lacks, and can choose the wrong order."], "caution": "Some of these results are doubtful; see the notes after them.", "values": {"magnetic_order": "ferromagnetic", "kind_of_order_is_decided_in_this_method": false, "net_moment_μB_per_formula_unit": 0.68, "magnetisation_T": 0.057, "site_moments_μB": {"Te": 0.1, "O": 0.08}, "spin_polarisation_at_fermi_level_percent": 58, "with_spin_orbit": {"net_spin_moment_μB_per_formula_unit": 0.62}, "without_it_on_the_same_k_points": {"net_spin_moment_μB_per_formula_unit": 0.62}, "list_of_orders": [{"order": "parallel spins", "energy_meV_per_magnetic_atom": 0}, {"order": "no moments", "energy_meV_per_magnetic_atom": 1.3}]}, "structure": {"cell": {"a": 5.251, "c": 5.765}, "sites": [["Ba", "1a", 0, 0, 0], ["As", "1d", "1/3", "2/3", 0.5], ["Te", "1f", "2/3", "1/3", 0.5], ["O", "6l", 0.0291, 0.4009, 0.6879]], "relaxed_in": "r²SCAN", "starting_structure": "a calculated one from the Alexandria database"}, "ground_state": {"method": "r²SCAN", "program": "dft", "energy_above_hull_meV_per_atom": 154}, "notes_on_the_results": {"notes": ["By their coarse meshes of k-points, the list's energies can be several meV off.", "The magnetic order is undecided, since no order with opposed spins was tried. The values are for parallel spins.", "This is the lowest state found from two collinear starts. The list's distances and energies, per Te or O atom, are from rougher runs with fewer k-points, on the structure relaxed from parallel spins. With the two compared states relaxed and with the full k-points, the best other state lies 1.0 meV per Te or O atom higher.", "It isn't a half-metal: the majority spin has a gap of 2.03 eV, but the Fermi level lies 0.10 eV below it.", "By the formula's charges, its Te has a partly filled s shell, so in the real crystal those ions may split into two valences, and have no moments. In our tests the lowest forms of BaBiO₃, SrBiO₃ and BiO₂ had two Bi sites and no moments."]}}